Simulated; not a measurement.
{"formula": "C6H14Cl3N2NaO8", "space_group": "P-1", "property": "band gap", "method": {"name": "HSE06, without phonons or spin–orbit coupling, but for the values that name the coupling", "program": "dft", "known_error": "In our tests on crystals other than halides to which it gave 4 to 6 eV, HSE06 missed 14 measured band gaps by 0.4 eV on average, nearly always too narrow, and 28 edges of absorption by as much, either way."}, "notes": ["HSE06's band edges were sought on its k-mesh, at points where the ground state's bands lie at or near their edges, and where its own levels pointed to a narrower gap. So a place that symmetry doesn't fix is usually taken from those bands, and is only rough.", "Coordinates of k are in the reciprocal axes of the conventional cell."], "values": {"band_gap_eV": 4.43, "gap_type": "indirect", "valence_top_at": "zone-boundary point k = (0, 0.5, 0)", "conduction_bottom_at": "zone-boundary point k = (0, 0, 0.5)", "least_direct_gap_eV": 4.47, "least_direct_gap_at": "near k = (0, 0.1, 0.42)", "band_gap_with_spin_orbit_eV": 4.43}, "structure": {"cell": {"a": 6.44, "b": 8.383, "c": 13.56, "alpha": 78.86, "beta": 80.05, "gamma": 89.18}, "sites": [["Na", "2i", 0.2445, 0.4277, 0.0165], ["C", "2i", 0.2515, 0.5769, 0.5029], ["C", "2i", 0.2635, 0.4386, 0.457], ["C", "2i", 0.2794, 0.727, 0.4335], ["C", "2i", 0.3015, 0.4575, 0.3514], ["C", "2i", 0.3159, 0.7328, 0.33], ["C", "2i", 0.339, 0.8941, 0.2564], ["O", "2i", 0.0806, 0.5348, 0.8779], ["O", "2i", 0.142, 0.2756, 0.7789], ["O", "2i", 0.1444, 0.1552, 0.0538], ["O", "2i", 0.1757, 0.8249, 0.7344], ["O", "2i", 0.1709, 0.9554, 0.2326], ["O", "2i", 0.268, 0.8973, 0.963], ["O", "2i", 0.4227, 0.6256, 0.0726], ["O", "2i", 0.4775, 0.0484, 0.7761], ["N", "2i", 0.215, 0.5673, 0.604], ["N", "2i", 0.3283, 0.5999, 0.2881], ["H", "2i", 0.0283, 0.2037, 0.7735], ["H", "2i", 0.0586, 0.8982, 0.7287], ["H", "2i", 0.0978, 0.4458, 0.84], ["H", "2i", 0.1211, 0.6351, 0.8285], ["H", "2i", 0.1626, 0.0965, 0.1217], ["H", "2i", 0.1284, 0.8702, 0.9494], ["H", "2i", 0.2025, 0.0776, 0.0108], ["H", "2i", 0.1949, 0.4578, 0.6527], ["H", "2i", 0.2082, 0.6701, 0.6337], ["H", "2i", 0.266, 0.2072, 0.7782], ["H", "2i", 0.2964, 0.893, 0.7343], ["H", "2i", 0.3577, 0.9345, 0.8966], ["H", "2i", 0.3683, 0.7293, 0.0408], ["H", "2i", 0.389, 0.6185, 0.1468], ["Cl", "2i", 0.2295, 0.251, 0.5354], ["Cl", "2i", 0.2644, 0.9053, 0.4785], ["Cl", "2i", 0.3158, 0.2886, 0.2949]], "relaxed_in": "r²SCAN+rVV10", "starting_structure": "a measured one from the Crystallography Open Database"}, "ground_state": {"method": "r²SCAN+rVV10", "program": "dft", "energy_above_hull_meV_per_atom": 167, "band_gap_eV": 3.64, "magnetic_order": "none"}, "notes_on_the_results": {"notes": ["Spin–orbit coupling doesn't change the gap in r²SCAN on this structure, and so is taken not to change HSE06's."]}, "run_times": {"this_property": ["HSE06 single point with band energies (68 atoms, 12 k-points, bands at 7 k-points): 41 s on 32 vCPUs (AMD EPYC).", "r²SCAN single point, 2 runs (68 atoms): 12 s (18 k-points) and 30 s (72 k-points) on 16 vCPUs (AMD EPYC).", "r²SCAN single point with band energies, 3 runs (68 atoms, 18 k-points): from 16 s (bands at 15 k-points) to 39 s (bands at 95 k-points) on 16 vCPUs (AMD EPYC), summing to 80 s.", "r²SCAN+SOC single point with band energies (68 atoms, 18 k-points, with a search for the band edges over many further k-points): 43 s on 16 vCPUs (AMD EPYC).", "Together these used 66 vCPU-minutes.", "Of these, the runs added for a study of the band edges with spin–orbit coupling (methods run: r²SCAN, r²SCAN+SOC) used 44 vCPU-minutes.", "A calculation may also rest on runs that weren't added for it."]}}